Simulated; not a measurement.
{"molecule": "CrO2H(OiPr)", "what": "How hydrido(isopropoxo)dioxochromium ionises, takes up an electron and breaks into ions, in the gas", "formula": "C3H8CrO3", "ligands": {"OiPr": "isopropoxo"}, "about": "Each species is calculated as one molecule in vacuum, in its lowest form found. Molecules are chosen to fill series, and some have never been made.", "series": ["The ions of CrO2HX, in the gas", "Ions by the loss of O from CrO2HX, in the gas", "Ions by the loss of H from CrO2HX, in the gas", "Ions by the loss of X from CrO2HX, in the gas"], "method": {"program": "PySCF 2.15.1, with density fitting. Our own code converges most of its orbitals, by direct minimisation, moves the atoms, and does some of its sums in a faster order.", "structures": "Relaxed in ωB97X-D3(BJ) and def2-TZVP (def2-SVP on C and H past 12 atoms), with core potentials beyond Kr, and with diffuse s and p functions for an anion. Differences of its forces gave the harmonic vibrations. Hirshfeld's charges and spins rest on spherical, spin-restricted Hartree–Fock atoms in their ground configurations, with fractional fillings.", "search": "A neutral's shapes, conformers and spins were searched with the learned potential OrbMol-v2, and then with DFT. Each ion was relaxed in its likely spins, first in def2-SVP, from the neutral's structure, from forms that the potential proposed and, with up to 8 atoms, from stretched and bent ones. It's the lowest form that any start reached, even if its bonds changed. Other isomers weren't searched for, and may lie lower.", "energies": "Differences of single points on those structures, with all electrons and scalar relativity (X2C), in x2c-TZVPPall with diffuse s, p and d functions (on H, x2c-TZVPall with a diffuse s). Each electronic state is the lowest found in ωB97X-D3(BJ), and the other methods start from it. Open shells are unrestricted, and so is a singlet where that was found to lower it. The main method is ωB97M-V, whose VV10 term is added after convergence, and B2GP-PLYP is a double hybrid. Each species has the spin that is lowest in ωB97M-V, unless all three other functionals put another lower. PBE0, and r²SCAN more so, tend to spread a hole or an extra electron too widely, which makes such ions too stable. An anion counts only if it holds its electron, in ωB97M-V and at its own structure, since the energy of one that doesn't depends on the basis.", "CCSD(T)": "On BHandHLYP's determinant of the same state, in x2c-QZVPPall with diffuse s to f functions (on H, x2c-TZVPPall with diffuse s and p). The empty orbitals are cut to the natural ones with fillings over about 10⁻⁴, and MP2 adds the rest. The valence is correlated, with the outer core of groups 1 to 12 and the filled d shell of groups 13 and 14. It isn't extrapolated to a complete basis.", "shared_terms": "Every method's value includes the same spin–orbit shift, from two-component X2C with Boettger's screening, in a split-valence basis, with 30% exact and 70% non-collinear Slater exchange, whose spin part is scaled where a transition metal's spin would otherwise change. In tests that scaling itself lowered a state by up to 0.14 eV (2% of an ionisation energy), and which states had it isn't recorded. The shift can also miss much of a degenerate level's lowering, which matters most in small radicals of heavy metals. Adiabatic values and thresholds are for 0 K, with the same unscaled zero-point energies. Vertical ones have none. An affinity is positive where the anion lies below the neutral.", "neutrals_whose_search_was_refined_in_PBE0-D3(BJ)_in_dft": ["CrO2H(OiPr)", "CrO2(OiPr)", "CrO2H", "OiPr"]}, "checks_against_measurements": ["On 24 measured vertical ionisation energies of transition metals' compounds (d⁰ and d¹⁰ halides and oxides, metallocenes and two carbonyls), ωB97M-V is off by a mean of 0.22 eV (2.3%), which passes the limit of 5% that was set beforehand, as do its trends. It had no case like this one, so this counts as unchecked.", "On 23 measured adiabatic ionisation energies of transition metals' compounds (small oxides, carbonyls, Cp compounds and three monofluorides), ωB97M-V is off by a mean of 0.22 eV (2.9%), which passes the limit of 5% that was set beforehand, as do its trends. It had no case like this one, so this counts as unchecked.", "On 36 measured adiabatic electron affinities of transition metals' compounds (mostly oxides and carbonyls, with only two halides), ωB97M-V is off by a mean of 0.20 eV (9.8%), which passes the limit of 12% that was set beforehand, as do its trends. It had no case like this one, so this counts as unchecked.", "On 14 measured vertical detachment energies (two thirds of them of metal halides' closed-shell anions), ωB97M-V is off by a mean of 0.13 eV (2.7%), but that is too few to judge. It gave no value for 1 more. Its mean signed error is -2.0%, and its largest is 0.22 eV. Its differences between related molecules are 17% off, and 5 of the 5 that are clearly not zero have the right sign. The other methods' mean errors are PBE0-D3(BJ) 11.1% on 14, r²SCAN-D4 15.0% on 14, B2GP-PLYP-D3(BJ) 5.4% on 14, CCSD(T) 1.2% on 14.", "On 16 measured thresholds of dissociative ionisation (of halomethanes, three hydrides and three carbonyls), ωB97M-V is off by a mean of 0.25 eV (2.1%), which passes the limit of 3% that was set beforehand, as do its trends. It had no case like this one, so this counts as unchecked.", "Vertical affinities and the other thresholds have no check of their own."], "check_of_the_search": "120 of these molecules, of up to 25 atoms, were drawn at random and calculated again from other starts, with twice the search. Of 63 main-group ones, 59 kept their ionisation energies and adiabatic affinity within 0.05 eV (about 0.5% of an ionisation energy), and in 1 a value changed by over 0.2 eV or only one search found the ion. Of 57 with a transition metal, 54 kept their ionisation energies and adiabatic affinity within 0.05 eV (about 0.5% of an ionisation energy), and in none a value changed by over 0.2 eV or only one search found the ion.", "check_in_a_second_code": "Psi4 1.11 repeated ωB97M-V's single points for 56 small molecules drawn at random, from its own first guess and with no search for the electronic state. Of 99 adiabatic ionisation energies and affinities, 88 agree within 0.02 eV (about 0.2% of an ionisation energy, or 1% of an affinity), and 9 differ by over 0.1 eV. In 8 of those Psi4's total energies are the higher, as they would be if it stopped in a higher state. The median difference is 0.3 meV. ", "doubts": ["Some of these results are doubtful; see the notes after them."], "ionisation": {"vertical_ionisation_energy": {"eV": {"ωB97M-V": 11.16, "PBE0-D3(BJ)": 10.84, "r²SCAN-D4": 10.56, "B2GP-PLYP-D3(BJ)": 14.31, "CCSD(T)": 11.48}, "agreement": "They agree on its sign, and span 3.75 eV (34% of ωB97M-V's).", "of_which_eV": {"spin–orbit": 0.0}}, "adiabatic_ionisation_energy": {"the_ion_is": "rearranged", "eV": {"ωB97M-V": 7.28, "PBE0-D3(BJ)": 7.21, "r²SCAN-D4": 7.54, "B2GP-PLYP-D3(BJ)": 9.7, "CCSD(T)": 7.82}, "agreement": "They agree on its sign, and span 2.49 eV (34% of ωB97M-V's).", "of_which_eV": {"zero-point": 0.04, "spin–orbit": 0.0}}, "the_ion's_relaxation_from_the_neutral's_structure_in_ωB97M-V_eV": -3.92, "the_orbital_that_is_emptied_in_ωB97M-V": {"percent_on": {"O 2p": 71, "C 2p": 17, "H 1s": 9}, "rms_radius_Å": 2.0, "without_that_electron_it_is_a": "doublet"}, "notes": ["CrO2H(OiPr)⁺ has 1 stretched or broken Cr–H bond (2.47 Å) and 1 new O–H contact at a bonding distance (0.97 Å).", "A spectrum is unlikely to show the adiabatic value, since that form is so unlike the neutral, and a barrier may lie between them.", "In the search's def2-SVP, the lowest form with the neutral's bonds is a doublet 3.2 eV higher, which may not be a minimum."]}, "attachment": {"vertical_electron_affinity": {"eV": {"ωB97M-V": 2.16, "PBE0-D3(BJ)": 2.01, "r²SCAN-D4": 1.56, "B2GP-PLYP-D3(BJ)": 0.83, "CCSD(T)": 1.57}, "agreement": "They agree on its sign, and span 1.33 eV (62% of ωB97M-V's).", "of_which_eV": {"spin–orbit": 0.0}}, "adiabatic_electron_affinity": {"eV": {"ωB97M-V": 2.8, "PBE0-D3(BJ)": 2.67, "r²SCAN-D4": 2.29, "B2GP-PLYP-D3(BJ)": 1.44, "CCSD(T)": 2.32}, "agreement": "They agree on its sign, and span 1.36 eV (49% of ωB97M-V's).", "of_which_eV": {"zero-point": 0.07, "spin–orbit": 0.0}}, "anion's_vertical_detachment_energy": {"eV": {"ωB97M-V": 3.41, "PBE0-D3(BJ)": 3.24, "r²SCAN-D4": 2.73, "B2GP-PLYP-D3(BJ)": 1.67, "CCSD(T)": 2.7}, "agreement": "They agree on its sign, and span 1.74 eV (51% of ωB97M-V's).", "of_which_eV": {"spin–orbit": 0.0}}, "the_ion's_relaxation_from_the_neutral's_structure_in_ωB97M-V_eV": -0.57, "the_extra_electron's_orbital_in_the_relaxed_anion_in_ωB97M-V": {"percent_on": {"Cr 3d": 65, "O 2p": 27, "beyond the free atoms' filled and partly filled shells": 6}, "rms_radius_Å": 1.2, "without_that_electron_it_is_a": "singlet"}}, "breaking": {"a_threshold_is": "The least energy that an electron has to bring, for two parts at rest in their lowest forms. An ion can appear later than that, since no barrier or rate of breaking is calculated, and attachment happens only at the molecule's resonances, which aren't calculated either. A negative threshold means that the step gives out energy. To break a bond into neutrals or an ion pair, an electron usually has to excite the molecule first, which can take several eV more than the energy given. Only the breaks that are listed were calculated, and another, such as one within a ligand or the loss of H2 or HX, may need less.", "breaks": [{"parts": [{"species": "Cr(O)H(OiPr)", "name": "hydrido(isopropoxo)oxochromium", "spins": {"Cr(O)H(OiPr)": "triplet", "Cr(O)H(OiPr)⁺": "doublet", "Cr(O)H(OiPr)⁻": "quartet"}, "in_ωB97M-V_eV": {"adiabatic ionisation energy": 8.97, "adiabatic electron affinity": 1.71}}, {"species": "O", "name": "oxygen atom", "spins": {"O": "triplet", "O⁺": "quartet", "O⁻": "doublet"}, "in_ωB97M-V_eV": {"adiabatic ionisation energy": 13.79, "adiabatic electron affinity": 1.47}}], "thresholds": [{"bond dissociation energy at 0 K": "CrO2H(OiPr) → Cr(O)H(OiPr) + O", "eV": {"ωB97M-V": 4.3, "PBE0-D3(BJ)": 4.36, "r²SCAN-D4": 5.39, "B2GP-PLYP-D3(BJ)": 6.14, "CCSD(T)": 5.25}, "agreement": "They agree on its sign, and span 1.84 eV (43% of ωB97M-V's).", "of_which_eV": {"zero-point": -0.17, "spin–orbit": 0.0}}, {"dissociative ionisation": "e⁻ + CrO2H(OiPr) → Cr(O)H(OiPr)⁺ + O + 2 e⁻", "eV": {"ωB97M-V": 13.27, "PBE0-D3(BJ)": 13.25, "r²SCAN-D4": 13.87, "B2GP-PLYP-D3(BJ)": 15.45, "CCSD(T)": 13.88}, "agreement": "They agree on its sign, and span 2.20 eV (17% of ωB97M-V's).", "of_which_eV": {"zero-point": -0.13, "spin–orbit": 0.0}, "dissociation_energy_of_CrO2H(OiPr)⁺_into_these_in_ωB97M-V_eV": 5.99}, {"dissociative ionisation": "e⁻ + CrO2H(OiPr) → Cr(O)H(OiPr) + O⁺ + 2 e⁻", "eV": {"ωB97M-V": 18.09, "PBE0-D3(BJ)": 18.19, "r²SCAN-D4": 19.07, "B2GP-PLYP-D3(BJ)": 19.79, "CCSD(T)": 18.76}, "agreement": "They agree on its sign, and span 1.70 eV (9% of ωB97M-V's).", "of_which_eV": {"zero-point": -0.17, "spin–orbit": 0.0}, "dissociation_energy_of_CrO2H(OiPr)⁺_into_these_in_ωB97M-V_eV": 10.81}, {"dissociative attachment": "e⁻ + CrO2H(OiPr) → Cr(O)H(OiPr)⁻ + O", "eV": {"ωB97M-V": 2.59, "PBE0-D3(BJ)": 2.76, "r²SCAN-D4": 4.02, "B2GP-PLYP-D3(BJ)": 4.87, "CCSD(T)": 3.84}, "agreement": "They agree on its sign, and span 2.28 eV (88% of ωB97M-V's).", "of_which_eV": {"zero-point": -0.24, "spin–orbit": 0.0}, "dissociation_energy_of_CrO2H(OiPr)⁻_into_these_in_ωB97M-V_eV": 5.39}, {"dissociative attachment": "e⁻ + CrO2H(OiPr) → Cr(O)H(OiPr) + O⁻", "eV": {"ωB97M-V": 2.83, "PBE0-D3(BJ)": 3.0, "r²SCAN-D4": 3.9, "B2GP-PLYP-D3(BJ)": 4.76, "CCSD(T)": 3.86}, "agreement": "They agree on its sign, and span 1.93 eV (68% of ωB97M-V's).", "of_which_eV": {"zero-point": -0.17, "spin–orbit": 0.0}, "dissociation_energy_of_CrO2H(OiPr)⁻_into_these_in_ωB97M-V_eV": 5.63}, {"ion pair": "e⁻ + CrO2H(OiPr) → Cr(O)H(OiPr)⁺ + O⁻ + e⁻", "eV": {"ωB97M-V": 11.8, "PBE0-D3(BJ)": 11.89, "r²SCAN-D4": 12.38, "B2GP-PLYP-D3(BJ)": 14.08, "CCSD(T)": 12.49}, "agreement": "They agree on its sign, and span 2.28 eV (19% of ωB97M-V's).", "of_which_eV": {"zero-point": -0.13, "spin–orbit": 0.0}}]}, {"parts": [{"species": "CrO2(OiPr)", "name": "isopropoxodioxochromium", "spins": {"CrO2(OiPr)": "doublet", "CrO2(OiPr)⁺": "singlet", "CrO2(OiPr)⁻": "triplet"}, "in_ωB97M-V_eV": {"adiabatic ionisation energy, to CrO2(OiPr)⁺ (rearranged)": 8.22, "adiabatic electron affinity": 2.71}, "notes": ["CrO2(OiPr)⁺ has 1 stretched or broken C–H bond (4.17 Å) and 1 new Cr–H contact at a bonding distance (1.55 Å).", "In the search's def2-SVP, the lowest form with the neutral's bonds is a singlet 1.3 eV higher, which may not be a minimum."]}, {"species": "H", "name": "hydrogen atom", "spins": {"H": "doublet", "H⁺": "singlet", "H⁻": "singlet"}, "in_ωB97M-V_eV": {"adiabatic ionisation energy": 13.45, "adiabatic electron affinity": 0.76}}], "thresholds": [{"bond dissociation energy at 0 K": "CrO2H(OiPr) → CrO2(OiPr) + H", "eV": {"ωB97M-V": 2.19, "PBE0-D3(BJ)": 2.12, "r²SCAN-D4": 2.46, "B2GP-PLYP-D3(BJ)": 4.73, "CCSD(T)": 2.61}, "agreement": "They agree on its sign, and span 2.61 eV (119% of ωB97M-V's).", "of_which_eV": {"zero-point": -0.24, "spin–orbit": 0.0}}, {"dissociative ionisation": "e⁻ + CrO2H(OiPr) → CrO2(OiPr)⁺ (rearranged) + H + 2 e⁻", "eV": {"ωB97M-V": 10.41, "PBE0-D3(BJ)": 10.4, "r²SCAN-D4": 10.47, "B2GP-PLYP-D3(BJ)": 10.34, "CCSD(T)": 10.55}, "agreement": "They agree on its sign, and span 0.21 eV (2% of ωB97M-V's).", "of_which_eV": {"zero-point": -0.37, "spin–orbit": 0.0}, "dissociation_energy_of_CrO2H(OiPr)⁺_into_these_in_ωB97M-V_eV": 3.13}, {"dissociative ionisation": "e⁻ + CrO2H(OiPr) → CrO2(OiPr) + H⁺ + 2 e⁻", "eV": {"ωB97M-V": 15.64, "PBE0-D3(BJ)": 15.75, "r²SCAN-D4": 16.06, "B2GP-PLYP-D3(BJ)": 18.3, "CCSD(T)": 16.21}, "agreement": "They agree on its sign, and span 2.66 eV (17% of ωB97M-V's).", "of_which_eV": {"zero-point": -0.24, "spin–orbit": 0.0}, "dissociation_energy_of_CrO2H(OiPr)⁺_into_these_in_ωB97M-V_eV": 8.36}, {"dissociative attachment": "e⁻ + CrO2H(OiPr) → CrO2(OiPr)⁻ + H", "eV": {"ωB97M-V": -0.52, "PBE0-D3(BJ)": -0.47, "r²SCAN-D4": 0.28, "B2GP-PLYP-D3(BJ)": 1.11, "CCSD(T)": 0.22}, "agreement": "They disagree on its sign, and span 1.63 eV (313% of ωB97M-V's).", "of_which_eV": {"zero-point": -0.29, "spin–orbit": 0.0}, "dissociation_energy_of_CrO2H(OiPr)⁻_into_these_in_ωB97M-V_eV": 2.28}, {"dissociative attachment": "e⁻ + CrO2H(OiPr) → CrO2(OiPr) + H⁻", "eV": {"ωB97M-V": 1.42, "PBE0-D3(BJ)": 1.53, "r²SCAN-D4": 1.78, "B2GP-PLYP-D3(BJ)": 4.22, "CCSD(T)": 1.89}, "agreement": "They agree on its sign, and span 2.80 eV (197% of ωB97M-V's).", "of_which_eV": {"zero-point": -0.24, "spin–orbit": 0.0}, "dissociation_energy_of_CrO2H(OiPr)⁻_into_these_in_ωB97M-V_eV": 4.22}, {"ion pair": "e⁻ + CrO2H(OiPr) → CrO2(OiPr)⁺ (rearranged) + H⁻ + e⁻", "eV": {"ωB97M-V": 9.65, "PBE0-D3(BJ)": 9.81, "r²SCAN-D4": 9.79, "B2GP-PLYP-D3(BJ)": 9.83, "CCSD(T)": 9.83}, "agreement": "They agree on its sign, and span 0.18 eV (2% of ωB97M-V's).", "of_which_eV": {"zero-point": -0.37, "spin–orbit": 0.0}}]}, {"parts": [{"species": "CrO2H", "name": "hydridodioxochromium", "spins": {"CrO2H": "doublet", "CrO2H⁺": "triplet", "CrO2H⁻": "triplet"}, "in_ωB97M-V_eV": {"adiabatic ionisation energy, to CrO2H⁺ (rearranged)": 7.05, "adiabatic electron affinity": 3.19}, "notes": ["CrO2H⁺ has 1 stretched or broken Cr–H bond (2.56 Å) and 1 new O–H contact at a bonding distance (0.97 Å).", "In the search's def2-SVP, the lowest form with the neutral's bonds is a singlet 3.5 eV higher, which may not be a minimum."]}, {"species": "OiPr", "name": "isopropoxyl radical", "spins": {"OiPr": "doublet", "OiPr⁺": "singlet", "OiPr⁻": "singlet"}, "in_ωB97M-V_eV": {"adiabatic ionisation energy, to OiPr⁺ (rearranged)": 5.56, "adiabatic electron affinity": 1.72}, "notes": ["OiPr⁺ has 1 stretched or broken C–H bond (1.89 Å) and 1 new O–H contact at a bonding distance (0.98 Å).", "In the search's def2-SVP, the lowest form with the neutral's bonds is a triplet 4.2 eV higher, which may not be a minimum."]}], "thresholds": [{"bond dissociation energy at 0 K": "CrO2H(OiPr) → CrO2H + OiPr", "eV": {"ωB97M-V": 3.52, "PBE0-D3(BJ)": 3.53, "r²SCAN-D4": 3.94, "B2GP-PLYP-D3(BJ)": 6.3, "CCSD(T)": 4.21}, "agreement": "They agree on its sign, and span 2.78 eV (79% of ωB97M-V's).", "of_which_eV": {"zero-point": -0.17, "spin–orbit": 0.0}}, {"dissociative ionisation": "e⁻ + CrO2H(OiPr) → CrO2H⁺ (rearranged) + OiPr + 2 e⁻", "eV": {"ωB97M-V": 10.57, "PBE0-D3(BJ)": 10.62, "r²SCAN-D4": 11.66, "B2GP-PLYP-D3(BJ)": 12.7, "CCSD(T)": 11.75}, "agreement": "They agree on its sign, and span 2.13 eV (20% of ωB97M-V's).", "of_which_eV": {"zero-point": -0.08, "spin–orbit": 0.0}, "dissociation_energy_of_CrO2H(OiPr)⁺_into_these_in_ωB97M-V_eV": 3.29}, {"dissociative ionisation": "e⁻ + CrO2H(OiPr) → CrO2H + OiPr⁺ (rearranged) + 2 e⁻", "eV": {"ωB97M-V": 9.08, "PBE0-D3(BJ)": 9.18, "r²SCAN-D4": 9.62, "B2GP-PLYP-D3(BJ)": 11.9, "CCSD(T)": 9.87}, "agreement": "They agree on its sign, and span 2.82 eV (31% of ωB97M-V's).", "of_which_eV": {"zero-point": -0.11, "spin–orbit": 0.0}, "dissociation_energy_of_CrO2H(OiPr)⁺_into_these_in_ωB97M-V_eV": 1.8}, {"dissociative attachment": "e⁻ + CrO2H(OiPr) → CrO2H⁻ + OiPr", "eV": {"ωB97M-V": 0.32, "PBE0-D3(BJ)": 0.41, "r²SCAN-D4": 1.14, "B2GP-PLYP-D3(BJ)": 2.17, "CCSD(T)": 1.31}, "agreement": "They agree on its sign, and span 1.85 eV (578% of ωB97M-V's).", "of_which_eV": {"zero-point": -0.22, "spin–orbit": 0.0}, "dissociation_energy_of_CrO2H(OiPr)⁻_into_these_in_ωB97M-V_eV": 3.12}, {"dissociative attachment": "e⁻ + CrO2H(OiPr) → CrO2H + OiPr⁻", "eV": {"ωB97M-V": 1.79, "PBE0-D3(BJ)": 1.9, "r²SCAN-D4": 2.27, "B2GP-PLYP-D3(BJ)": 4.53, "CCSD(T)": 2.38}, "agreement": "They agree on its sign, and span 2.74 eV (153% of ωB97M-V's).", "of_which_eV": {"zero-point": -0.22, "spin–orbit": 0.0}, "dissociation_energy_of_CrO2H(OiPr)⁻_into_these_in_ωB97M-V_eV": 4.59}, {"ion pair": "e⁻ + CrO2H(OiPr) → CrO2H⁻ + OiPr⁺ (rearranged) + e⁻", "eV": {"ωB97M-V": 5.88, "PBE0-D3(BJ)": 6.06, "r²SCAN-D4": 6.83, "B2GP-PLYP-D3(BJ)": 7.76, "CCSD(T)": 6.97}, "agreement": "They agree on its sign, and span 1.88 eV (32% of ωB97M-V's).", "of_which_eV": {"zero-point": -0.17, "spin–orbit": 0.0}}]}], "notes": ["In ωB97M-V the lowest dissociative ionisation here is e⁻ + CrO2H(OiPr) → CrO2H + OiPr⁺ (rearranged) + 2 e⁻, at 9.08 eV. Another is lower in B2GP-PLYP-D3(BJ).", "Of the thresholds given, the lowest whose ion keeps its own bonds is e⁻ + CrO2H(OiPr) → Cr(O)H(OiPr)⁺ + O + 2 e⁻, at 13.27 eV.", "In ωB97M-V the lowest dissociative attachment here is e⁻ + CrO2H(OiPr) → CrO2(OiPr)⁻ + H, at -0.52 eV. It's the lowest in the other methods too."]}, "structures": [{"species": "CrO2H(OiPr)", "spin": "singlet", "in_ωB97X-D3(BJ)": {"parts": [{"part": "Cr", "count": 1, "Hirshfeld_charge_e": 0.7}, {"part": "O", "count": 2, "distances_Å": {"Cr–O": 1.545}, "Hirshfeld_charge_e": -0.3}, {"part": "H", "count": 1, "distances_Å": {"Cr–H": 1.553}, "Hirshfeld_charge_e": -0.06}, {"part": "OiPr", "count": 1, "distances_Å": {"Cr–O": 1.706}, "Hirshfeld_charge_e": -0.03}], "angles_degrees": {"H–Cr–O": [101, 102, 106], "O–Cr–O": [113, 115, 117]}, "zero_point_energy_eV": 3.112, "atoms_Å": "Cr 0.000 0.000 0.000; O 0.408 -1.117 -0.986; O 1.038 0.232 1.123; H -1.142 -0.686 0.799; C 0.691 3.343 -0.449; C -0.704 2.759 -0.280; C -1.235 2.857 1.142; O -0.694 1.383 -0.717; H 1.040 3.222 -1.485; H 1.401 2.842 0.228; H 0.680 4.417 -0.207; H -1.401 3.258 -0.974; H -2.224 2.383 1.221; H -1.333 3.914 1.435; H -0.546 2.365 1.847"}}, {"species": "CrO2H(OiPr)⁺", "spin": "doublet", "⟨S²⟩_in_ωB97M-V": 0.79, "starts_relaxed": {"by the learned potential": 30, "by DFT": 4}, "in_ωB97X-D3(BJ)": {"parts": [{"part": "Cr", "count": 1, "Hirshfeld_charge_e": 0.96, "Hirshfeld_spin": 1.16}, {"part": "O", "count": 1, "distances_Å": {"Cr–O": 1.696}, "Hirshfeld_charge_e": -0.26, "Hirshfeld_spin": -0.01}, {"part": "O", "count": 1, "distances_Å": {"Cr–O": 1.514}, "Hirshfeld_charge_e": -0.18, "Hirshfeld_spin": -0.09}, {"part": "H", "count": 1, "distances_Å": {"Cr–H": 2.466}, "Hirshfeld_charge_e": 0.25, "Hirshfeld_spin": 0.0}, {"part": "OiPr", "count": 1, "distances_Å": {"Cr–O": 1.653}, "Hirshfeld_charge_e": 0.22, "Hirshfeld_spin": -0.07}], "angles_degrees": {"H–Cr–O": [17, 103, 133], "O–Cr–O": [116, 119, 120]}, "zero_point_energy_eV": 3.149, "atoms_Å": "Cr 0.000 0.000 0.000; O -1.495 -0.680 0.422; O 1.133 -0.893 -0.460; H -1.825 -1.595 0.452; C 1.360 3.628 0.360; C 1.572 2.303 1.071; C 2.872 1.598 0.759; O 0.431 1.445 0.675; H 0.374 4.055 0.592; H 1.466 3.512 -0.729; H 2.130 4.332 0.709; H 1.415 2.414 2.157; H 2.948 0.631 1.279; H 3.705 2.228 1.105; H 2.994 1.445 -0.325"}}, {"species": "CrO2H(OiPr)⁻", "spin": "doublet", "⟨S²⟩_in_ωB97M-V": 0.77, "starts_relaxed": {"by the learned potential": 30, "by DFT": 3}, "in_ωB97X-D3(BJ)": {"parts": [{"part": "Cr", "count": 1, "Hirshfeld_charge_e": 0.52, "Hirshfeld_spin": 0.99}, {"part": "O", "count": 2, "distances_Å": {"Cr–O": 1.59}, "Hirshfeld_charge_e": -0.47, "Hirshfeld_spin": -0.03}, {"part": "H", "count": 1, "distances_Å": {"Cr–H": 1.587}, "Hirshfeld_charge_e": -0.16, "Hirshfeld_spin": -0.01}, {"part": "OiPr", "count": 1, "distances_Å": {"Cr–O": 1.839}, "Hirshfeld_charge_e": -0.41, "Hirshfeld_spin": 0.08}], "angles_degrees": {"H–Cr–O": [99, 103], "O–Cr–O": [112, 113, 122]}, "zero_point_energy_eV": 3.039, "atoms_Å": "Cr 0.000 0.000 0.000; O 0.492 1.505 -0.150; O -0.885 -0.711 -1.109; H -0.963 0.055 1.260; C 2.497 -2.033 2.531; C 2.016 -0.751 1.848; C 3.183 0.179 1.505; O 1.304 -1.099 0.690; H 1.635 -2.675 2.777; H 3.054 -1.815 3.460; H 3.155 -2.595 1.847; H 1.354 -0.213 2.560; H 3.735 0.488 2.411; H 2.798 1.077 0.997; H 3.882 -0.334 0.822"}}], "notes_on_the_results": {"doubts": ["ωB97M-V is 1.25 eV from CCSD(T) for e⁻ + CrO2H(OiPr) → Cr(O)H(OiPr)⁻ + O (and over 0.35 eV for the adiabatic electron affinity, the adiabatic ionisation energy, the vertical electron affinity, the anion's vertical detachment energy and 15 more thresholds), so the main value is unsure.", "CCSD(T) is unsure, since its triples move it by 2.06 eV for e⁻ + CrO2H(OiPr) → Cr(O)H(OiPr)⁻ + O (and over 0.6 eV for the adiabatic electron affinity, the adiabatic ionisation energy, the vertical electron affinity, the anion's vertical detachment energy and 15 more thresholds).", "The double hybrid lies 3.15 eV outside the other functionals' range for the vertical ionisation energy (and over 0.6 eV for the vertical electron affinity, the adiabatic electron affinity, the anion's vertical detachment energy, the adiabatic ionisation energy and 16 thresholds). Either side may be wrong, as where one determinant describes a species badly.", "In the reference determinant of CCSD(T), CrO2H(OiPr)⁺ is a mixture of spins (⟨S²⟩ is 1.04, against 0.75 for a pure doublet), which makes CCSD(T) and B2GP-PLYP-D3(BJ) less sure.", "In the reference determinant of B2GP-PLYP-D3(BJ), CrO2H(OiPr)⁻ is a mixture of spins (⟨S²⟩ is 0.94, against 0.75 for a pure doublet), which makes B2GP-PLYP-D3(BJ) less sure.", "In the reference determinant of B2GP-PLYP-D3(BJ), Cr(O)H(OiPr) is a mixture of spins (⟨S²⟩ is 2.19, against 2.00 for a pure triplet), which makes B2GP-PLYP-D3(BJ) less sure.", "In the reference determinant of B2GP-PLYP-D3(BJ), Cr(O)H(OiPr)⁺ is a mixture of spins (⟨S²⟩ is 1.41, against 0.75 for a pure doublet), which makes B2GP-PLYP-D3(BJ) less sure.", "In the reference determinant of CCSD(T), CrO2(OiPr) is a mixture of spins (⟨S²⟩ is 1.00, against 0.75 for a pure doublet), which makes CCSD(T) and B2GP-PLYP-D3(BJ) less sure.", "In the reference determinant of B2GP-PLYP-D3(BJ), CrO2H is a mixture of spins (⟨S²⟩ is 1.63, against 0.75 for a pure doublet), which makes B2GP-PLYP-D3(BJ) less sure.", "In the reference determinant of CCSD(T), CrO2H⁺ is a mixture of spins (⟨S²⟩ is 2.19, against 2.00 for a pure triplet), which makes CCSD(T) and B2GP-PLYP-D3(BJ) less sure.", "In the reference determinant of CCSD(T), CrO2H(OiPr)⁺ at the neutral's structure is a mixture of spins (⟨S²⟩ is 1.20, against 0.75 for a pure doublet), which makes CCSD(T) and B2GP-PLYP-D3(BJ) less sure.", "In B2GP-PLYP-D3(BJ), CrO2H(OiPr)⁺ at the neutral's structure slid away from the electronic state that it started in."]}, "run_times": ["ωB97X-D3(BJ) relaxations of a neutral species, with its vibrations, and its single points in four functionals and with spin–orbit coupling, and its ions at that structure, its Hartree–Fock orbitals and its dipole in small fields, in PySCF, 3 runs (14 to 15 atoms): 875 to 1,631 s each on 8 vCPUs (AMD EPYC, Intel Xeon).", "CCSD(T) in a quadruple-zeta basis, in PySCF, 12 runs (14 to 15 atoms): 578 to 8,545 s each on 32 vCPUs (AMD EPYC, Intel Xeon).", "search over the ions' shapes, conformers and spins, with the learned potential OrbMol-v2, 5 runs (4 to 15 atoms): 28 to 90 s each on 4 vCPUs (AMD EPYC).", "ωB97X-D3(BJ) relaxations of a cation, with its vibrations, and its single points in four functionals and with spin–orbit coupling, in PySCF, 3 runs (14 to 15 atoms): 950 to 1,294 s each on 8 vCPUs (AMD EPYC, Intel Xeon).", "ωB97X-D3(BJ) relaxations of an anion, with its vibrations, and its single points in four functionals and with spin–orbit coupling, in PySCF, 3 runs (14 to 15 atoms): 1,252 to 1,852 s each on 8 vCPUs (AMD EPYC, Intel Xeon).", "search over shapes, conformers and spins, with the learned potential OrbMol-v2 (14 atoms): 58 s on 4 vCPUs (AMD EPYC).", "CCSD(T) in a quadruple-zeta basis, in PySCF, 6 runs (14 atoms): 4,020 to 5,560 s each on 16 vCPUs (AMD EPYC, Intel Xeon).", "ωB97X-D3(BJ) relaxations of a neutral species, with its vibrations, and its single points in four functionals and with spin–orbit coupling, and its ions at that structure, its Hartree–Fock orbitals and its dipole in small fields, in PySCF, 4 runs (1 to 11 atoms): 6 to 657 s each on 4 vCPUs (AMD EPYC).", "CCSD(T) in a quadruple-zeta basis, in PySCF, 6 runs (1 atoms): 4 to 10 s each on 4 vCPUs (AMD EPYC).", "ωB97X-D3(BJ) relaxations of a cation, with its vibrations, and its single points in four functionals and with spin–orbit coupling, in PySCF, 4 runs (1 to 11 atoms): 4 to 310 s each on 4 vCPUs (AMD EPYC).", "ωB97X-D3(BJ) relaxations of an anion, with its vibrations, and its single points in four functionals and with spin–orbit coupling, in PySCF, 4 runs (1 to 11 atoms): 4 to 720 s each on 4 vCPUs (AMD EPYC).", "CCSD(T) in a quadruple-zeta basis, in PySCF, 9 runs (4 to 11 atoms): 50 to 615 s each on 8 vCPUs (AMD EPYC, Intel Xeon)."]}